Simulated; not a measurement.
{"formula": "Zr2Co2Ga", "space_group": "C2/c", "property": "relaxed structure and formation energy", "method": {"name": "r²SCAN", "program": "dft", "known_error": "On magnetic metals in our tests, it missed measured formation enthalpies by 0.08 eV per atom and volumes by 2% on average. Its competing phases and elements may have used any of our builds. Put on one zero, their energies agreed within 0.13 meV per atom in nine of ten, but about one magnetic run in fifty ended in another state."}, "notes": ["A learned potential took the relaxation's first steps, and DFT finished it. No distortion of lower symmetry was looked for, except any that an order of spins or orbitals brings, so the crystal may be unstable against one.", "The hull is built from a list of measured and predicted phases of these elements, in the same method. Most of those were relaxed by a learned potential and then loosely by DFT, which in a few left the potential's cell as it was.", "In our tests the cohesive energies of 22 transition metals missed by 0.4 eV per atom on average, and a compound carries its elements' errors in proportion.", "The states at the Fermi level are averaged over about 0.1 eV.", "The formation energy is relative to ω-Zr (lower in r²SCAN than its usual form), ferromagnetic fcc Co (lower in r²SCAN than its usual form) and α-Ga.", "r²SCAN puts the magnetic metals Cr, Fe and Co too low in energy beside many of their compounds, so one that has been made can seem unstable, most of all where that element is among its competing phases. In our tests, the formation energies of CoSb, Co₂P, Zr₂Co, HfCo₂, FeGe, FeSi and Cr₃Si lay about 0.1 to 0.2 eV per atom above measured ones, but those of Pt's alloys with Cr or Fe (CrPt₃, FePt, FePt₃ and Fe₃Pt) lay about as far below.", "r²SCAN can give a metal moments that are too large, or that the real one lacks, and can choose the wrong order."], "values": {"formation_energy_eV_per_atom": -0.392, "energy_above_hull_meV_per_atom": 54, "cohesive_energy_eV_per_atom": 5.13, "band_gap_eV": 0.0, "states_at_fermi_level_per_eV_per_atom": 0.55, "unenhanced_sommerfeld_coefficient_mJ_per_K2_per_mol_of_atoms": 1.29, "density_g_per_cm3": 7.7, "volume_Å3_per_atom": 15.97, "magnetic_order": "antiferromagnetic", "kind_of_order_is_decided_in_this_method": true, "net_moment_μB_per_formula_unit": 0.0, "dimensions_of_bonding": 3, "is_polar": false, "nearest_neighbours_Å": {"Co–Co": 2.2, "Co–Ga": 2.47, "Zr–Co": 2.64}, "neighbours": {"Zr": "6 Co at 2.64 to 2.88 Å, 4 Ga (1 at 3.01, 2 at 3.02 and 1 at 3.04 Å) and 5 Zr (2 at 3.27, 2 at 3.31 and 1 at 3.35 Å)", "Co": "1 Co at 2.20 Å, 2 Ga at 2.47 and 2.51 Å and 6 Zr at 2.64 to 2.88 Å", "Ga": "4 Co (2 at 2.47 and 2 at 2.51 Å) and 8 Zr (2 at 3.01, 4 at 3.02 and 2 at 3.04 Å)"}, "lowest_mixture_of_other_formulas": [{"formula": "ZrCo", "space_group": "Pm-3m", "share_of_atoms": 0.4, "formation_energy_eV_per_atom": -0.318, "structure_is_from": "the Materials Project"}, {"formula": "Co2ZrGa", "space_group": "Fm-3m", "share_of_atoms": 0.4, "formation_energy_eV_per_atom": -0.434, "structure_is_from": "the Materials Project"}, {"formula": "ZrGa", "space_group": "I4_1/amd", "share_of_atoms": 0.2, "formation_energy_eV_per_atom": -0.724, "structure_is_from": "the Materials Project"}], "energy_above_that_mixture_meV_per_atom": 54}, "structure": {"cell": {"a": 8.872, "b": 5.014, "c": 7.438, "beta": 105.16}, "sites": [["Zr", "8f", 0.1453, 0.1609, 0.1447], ["Co", "8f", 0.1421, 0.354, 0.5057], ["Ga", "4e", 0, 0.6607, 0.25]], "relaxed_in": "r²SCAN", "before_relaxation": {"source": "a calculated one from the Alexandria database", "space_group": "C2/c", "cell": {"a": 9.048, "b": 5.033, "c": 7.318, "beta": 105.44}, "sites": [["Zr", "8f", 0.1476, 0.157, 0.1477], ["Co", "8f", 0.1392, 0.3556, 0.5065], ["Ga", "4e", 0, 0.6604, 0.25]]}}, "notes_on_the_results": {"notes": ["Another structure of this formula, one from Alexandria in space group Immm, lies 2 meV per atom below the crystal, which counts as a tie, and has nearly the same volume."]}, "run_times": {"relaxation_and_ground_state": ["The learned potential PET-OMat, first guess at the structure, which DFT may not use (10 atoms): 9 s on 4 vCPUs (AMD EPYC).", "r²SCAN single point, 2 runs (10 atoms): 12 s (200 k-points, light settings) and 18 s (72 k-points, spin-polarised) on 4 vCPUs (AMD EPYC).", "r²SCAN single point, 12 runs (spin-polarised): from 9 s (10 atoms, 200 k-points, light settings) to 33 s (10 atoms, 576 k-points) on 16 vCPUs (AMD EPYC), summing to 3.6 min.", "r²SCAN relaxation, 3 runs (spin-polarised): from 27 s (10 atoms, 240 k-points, 6 steps) to 82 s (20 atoms, 140 k-points, 7 steps) on 16 vCPUs (AMD EPYC), summing to 2.5 min.", "r²SCAN single point (10 atoms, 200 k-points, spin-polarised, light settings): 84 s on 16 vCPUs (AMD EPYC).", "r²SCAN single point with band energies, 2 runs (10 atoms, 576 k-points, bands at 337 k-points, spin-polarised): 57 to 61 s each on 16 vCPUs (AMD EPYC).", "Together these used 2.6 vCPU-hours."]}}